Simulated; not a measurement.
{"formula": "BaIn2Ge2", "space_group": "I4/mmm", "property": "relaxed structure and formation energy", "method": {"name": "r²SCAN", "program": "dft", "known_error": "On alloys and other crystals with few anions or none in our tests, it missed measured formation enthalpies by 0.05 eV per atom and volumes by 1.5% on average. Its competing phases and elements may have used any of our builds. Put on one zero, their energies agreed within 0.13 meV per atom in nine of ten, but about one magnetic run in fifty ended in another state."}, "notes": ["A learned potential took the relaxation's first steps, and DFT finished it. No distortion of lower symmetry was looked for, except any that an order of spins or orbitals brings, so the crystal may be unstable against one.", "The hull is built from a list of measured and predicted phases of these elements, in the same method. Most of those were relaxed by a learned potential and then loosely by DFT, which in a few left the potential's cell as it was.", "The states at the Fermi level are averaged over about 0.1 eV.", "The formation energy is relative to bcc Ba, tetragonal In and diamond Ge."], "caution": "Some of these results are doubtful; see the notes after them.", "values": {"formation_energy_eV_per_atom": -0.402, "energy_above_hull_meV_per_atom": 44, "cohesive_energy_eV_per_atom": 3.32, "band_gap_eV": 0.0, "states_at_fermi_level_per_eV_per_atom": 0.32, "unenhanced_sommerfeld_coefficient_mJ_per_K2_per_mol_of_atoms": 0.75, "density_g_per_cm3": 6.27, "volume_Å3_per_atom": 27.13, "magnetic_order": "none", "dimensions_of_bonding": 3, "is_polar": false, "nearest_neighbours_Å": {"In–Ge": 2.81, "Ba–Ge": 3.67}, "neighbours": {"Ba": "8 Ge at 3.67 Å and 10 In (8 at 3.84 and 2 at 3.92 Å)", "In": "4 Ge at 2.81 Å, 1 In at 2.85 Å and 5 Ba (4 at 3.84 and 1 at 3.92 Å)", "Ge": "4 In at 2.81 Å, 4 Ge at 3.56 Å and 4 Ba at 3.67 Å"}, "lowest_mixture_of_other_formulas": [{"formula": "BaIn4", "space_group": "I4/mmm", "share_of_atoms": 0.5, "formation_energy_eV_per_atom": -0.513, "structure_is_from": "the Materials Project"}, {"formula": "BaGe2", "space_group": "Pnma", "share_of_atoms": 0.3, "formation_energy_eV_per_atom": -0.631, "structure_is_from": "the Materials Project"}, {"formula": "Ge", "share_of_atoms": 0.2}], "energy_above_that_mixture_meV_per_atom": 44}, "structure": {"cell": {"a": 5.039, "c": 10.684}, "sites": [["Ba", "2a", 0, 0, 0], ["In", "4e", 0, 0, 0.3666], ["Ge", "4d", 0, 0.5, 0.25]], "relaxed_in": "r²SCAN", "before_relaxation": {"source": "a calculated one from the Open Quantum Materials Database", "space_group": "I4/mmm", "cell": {"a": 5.057, "c": 10.859}, "sites": [["Ba", "2a", 0, 0, 0], ["In", "4e", 0, 0, 0.3679], ["Ge", "4d", 0, 0.5, 0.25]]}}, "notes_on_the_results": {"notes": ["Another structure of this formula, one from Alexandria in space group P-3m1, lies 44 meV per atom below the crystal. That structure has a formation energy of −0.446 eV per atom and 28.5 Å³ per atom, and is listed with 5 atoms in its primitive cell. On its own mesh of k-points, that structure's gap is zero in r²SCAN.", "No moments survive from a start with parallel spins."]}, "run_times": {"relaxation_and_ground_state": ["The learned potential PET-MAD, first guess at the structure, which DFT may not use (5 atoms): 18 s on 4 vCPUs (AMD EPYC).", "r²SCAN single point, 4 runs (5 atoms): from 8 s (245 k-points, light settings) to 14 s (245 k-points, spin-polarised, light settings) on 4 vCPUs (Intel Xeon), summing to 48 s.", "r²SCAN relaxation (5 atoms, 288 k-points, 4 steps): 12 s on 4 vCPUs (Intel Xeon).", "r²SCAN relaxation (5 atoms, 800 k-points, 4 steps): 10 s on 16 vCPUs (Intel Xeon).", "r²SCAN single point with band energies (5 atoms, 400 k-points, bands at 153 k-points): 42 s on 4 vCPUs (Intel Xeon).", "Together these used 11 vCPU-minutes."]}}